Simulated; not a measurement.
{"formula": "Pd3Cu", "space_group": "Imm2", "property": "optical response and colour of a metal", "method": {"name": "r²SCAN", "program": "dft", "known_error": "In our tests on 21 metals, its reflectance near 633 nm missed the measured one by 4 percentage points in the median, but by 19 to 28 in copper, TiN and AuAl₂, and in an earlier test by 38 in VN."}, "notes": ["The spectrum is that of independent particles, without local fields or spin–orbit coupling. The free electrons' damping isn't calculated, but taken as 0.1 eV. The transitions between bands are smeared by 0.1 eV, and their lifetimes, which would smooth peaks and dips, are left out.", "A reflectance is a flat surface's at normal incidence, and the colour is that of its mirror reflection in daylight. They and ε are means over polarisations. The film is free-standing and has that mean ε, and the sunlight is AM1.5G. The sphere is far smaller than the wavelength, and a value for a range is a mean over photon energy.", "r²SCAN puts the filled d bands of Cu too high, so any transitions from them begin too low, in a true metal by some tenths of an eV. These are the figures of the magnetic order that is given, and can change much with that order. The plasma energy and colour can be far off if the moments are false.", "The lowest plasmon is taken as the first energy at which ε₁ rises through zero with an ε₂ under 2, or under 5 if that zero is sharp. The strongest peak of energy loss can lie far higher."], "caution": "The crystal's structure or ground state is in some doubt; see the notes after the results.", "values": {"unscreened_plasma_energy_of_free_electrons_eV": 5.35, "least_unscreened_plasma_energy_over_polarisations_eV": 5.03, "polarisation_of_plasmon_and_onset": "along a", "lowest_plasmon_eV": 7.65, "interband_onset_eV": null, "reflectance_percent": {"450 nm": 60, "550 nm": 65, "633 nm": 64, "650 nm": 64}, "permittivity_at_633_nm": {"ε1": -9.0, "ε2": 21}, "interband_ε2": {"0.5 eV": 86, "0.75 eV": 52, "1 eV": 37, "1.25 eV": 29, "1.5 eV": 25, "2 eV": 20, "3 eV": 11, "5 eV": 6.0}, "plasmonic_quality_−ε1/ε2_at_633_nm": 0.43, "colour_CIELAB": {"L*": 84, "a*": -1, "b*": 3, "C*": 3}, "sunlight_absorbed_by_an_opaque_piece_percent": 31, "daylight_through_a_10_nm_film_percent": 22, "width_of_hyperbolic_range_eV": 0.0, "absorption_of_a_small_sphere_in_water_um2_per_um3": {"400 to 700 nm": 17, "700 to 1350 nm": 4.2}, "mean_interband_ε2_from_800_to_2500_nm": 42}, "structure": {"cell": {"a": 2.73, "b": 8.89, "c": 4.687}, "sites": [["Pd", "2a", 0, 0, 0], ["Pd", "4d", 0, 0.2451, 0.3405], ["Cu", "2b", 0, 0.5, 0.0071]], "relaxed_in": "r²SCAN", "starting_structure": "a calculated one from the Alexandria database"}, "ground_state": {"method": "r²SCAN", "program": "dft", "energy_above_hull_meV_per_atom": 33, "magnetic_order": "ferromagnetic", "kind_of_order_is_decided_in_this_method": false}, "notes_on_the_results": {"notes": ["The free electrons' plasma energy is 5.35 eV (5.9 along a, 5.0 along b and 5.1 along c). The plasmon is given for light polarised along a, where the crystal conducts best. With the transitions between bands, the lowest plasmon lies at 7.65 eV, where that polarisation's ε₁ rises through zero and ε₂, with the free electrons' part, is 1.8. By axis, the lowest plasmons are: 7.65 eV along a, 7.61 eV along b and 7.68 eV along c.", "For light polarised along a, the ε₂ of the transitions between bands is already over 1 at 0.3 eV, the lowest energy that is looked at, so no onset is given. A clear window, in which it stays under 1 just above the plasmon, is looked for only where the plasmon lies under 5 eV.", "At 633 nm, depending on the polarisation, it reflects 66% along a, 63% along b and 63% along c, a contrast of 3 points.", "The absorption of a small sphere of it in water has no strong, clear peak between 0.5 and 5 eV, but rises to 84 μm² per μm³ by 5 eV. The sphere's plasmon needs ε₁ near −3.5 and a small ε₂.", "From 7.62 eV to 7.68 eV, ε₁ is negative for one polarisation and positive for another. But to count as hyperbolic it has to be larger in size than ε₂ in both, and no such range is 0.05 eV wide. Within that stretch it comes nearest at 7.64 eV, where ε is −0.01 + 1.8i along a, 0.04 + 1.6i along b and −0.05 + 1.9i along c.", "The remaining notes are on the crystal's structure and ground state.", "Another structure of this formula, one built by analogy with a form of Pd₃Au, in space group Pm-3m, lies 33 meV per atom below the crystal.", "The magnetic order is undecided, since the lowest states are too close to rank with confidence. DFT often gives a metal weak moments that the real one lacks, so this one's may not be real."]}, "run_times": {"this_property": ["r²SCAN single point with independent-particle optics (4 atoms, 3,840 k-points, 1,920-point k-mesh for the optics, 73 bands, k·p interpolation between the k-points, spin-polarised): 43 s on 16 vCPUs (AMD EPYC)."]}}